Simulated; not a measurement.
{"formula": "Sc3CoRu2Ga3", "space_group": "P-62m", "property": "electric field gradients and quadrupole couplings", "method": {"name": "r²SCAN", "program": "dft", "known_error": "In our tests on 74 crystals, none a known magnet or with a U, 83 quadrupole couplings lay typically 10% from the measured ones, but small ones can be far off, and in four salts with nearly degenerate d orbitals Fe's Mössbauer splittings were mostly 1.6 to 3 times too large."}, "notes": ["The gradients are for atoms at rest. Vzz is the tensor's principal value of largest size. A coupling is the size of eQVzz/h, for the isotope's tabulated quadrupole moment Q (Stone, IAEA, INDC(NDS)-0833, 2021).", "The gradients are those of the magnetic state, whose order, uneven filling of the orbitals or slight distortion can give a site a gradient or an asymmetry that the structure's symmetry forbids. Where it makes a site's atoms differ, the largest is given. An NQR line leaves out the hyperfine field of that order, which would split it.", "The remaining notes are on the crystal's structure and ground state.", "r²SCAN puts the magnetic metals Cr, Fe and Co too low in energy beside many of their compounds, so one that has been made can seem unstable, most of all where that element is among its competing phases.", "r²SCAN can give a metal moments that are too large, or that the real one lacks, and can choose the wrong order."], "caution": "Some of these results are doubtful; see the notes after them.", "structure": {"cell": {"a": 7.073, "c": 3.336}, "sites": [["Sc", "3f", 0.3933, 0, 0], ["Co", "1a", 0, 0, 0], ["Ru", "2d", "1/3", "2/3", 0.5], ["Ga", "3g", 0.7386, 0, 0.5]], "relaxed_in": "r²SCAN", "starting_structure": "a calculated one from the Alexandria database"}, "values": {"sites": {"Sc": {"Vzz_1e21_V_per_m2": 1.63, "asymmetry": 0.25, "isotope": "45Sc", "quadrupole_coupling_size_MHz": 8.69, "highest_NQR_line_MHz": 1.85}, "Co": {"Vzz_1e21_V_per_m2": 9.9, "asymmetry": 0.0, "isotope": "59Co", "quadrupole_coupling_size_MHz": 101, "highest_NQR_line_MHz": 21.6}, "Ru": {"Vzz_1e21_V_per_m2": 4.06, "asymmetry": 0.0, "isotope": "101Ru", "quadrupole_coupling_size_MHz": 45.1, "highest_NQR_line_MHz": 13.5}, "Ga": {"Vzz_1e21_V_per_m2": 3.31, "asymmetry": 0.45, "Vzz_axis": "along c", "isotope": "69Ga", "quadrupole_coupling_size_MHz": 13.7, "highest_NQR_line_MHz": 7.07}}}, "ground_state": {"method": "r²SCAN", "program": "dft", "energy_above_hull_meV_per_atom": 84, "magnetic_order": "ferromagnetic", "kind_of_order_is_decided_in_this_method": false}, "notes_on_the_results": {"notes": ["By Löwdin's projections, Ga's p orbital along the axis of Vzz holds 0.78 electrons, and the two across it 0.81 each on average. These counts move charge from anions to cations, so they compare only between sites with like neighbours, and to about 0.03 electron. In our tests an imbalance of under 0.2 electron followed the gradient poorly.", "At Sc, Co and Ru, a coarser mesh of k-points may change the gradient by up to a quarter, or by 0.04 × 10²¹ V/m² where it is small.", "The remaining notes are on the crystal's structure and ground state.", "The magnetic order is undecided, since the lowest states are too close to rank with confidence."]}, "run_times": {"this_property": ["r²SCAN single point with electric field gradients, 2 runs (9 atoms, spin-polarised): 48 s (1,539 k-points) and 1.7 min (3,456 k-points) on 16 vCPUs (AMD EPYC).", "r²SCAN single point (9 atoms, 720 k-points, spin-polarised): 2.1 min on 4 vCPUs (AMD EPYC).", "Together these used 48 vCPU-minutes."]}}